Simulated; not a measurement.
{"formula": "C12H19Ga", "space_group": "P-1", "property": "spin–orbit splittings at the band edges", "method": {"name": "r²SCAN with spin–orbit coupling", "program": "dft", "known_error": "In our tests on 11 semiconductors with no atom heavier than tellurium, r²SCAN's split-off energies were typically 5% under the measured ones (in Carrier and Wei, arXiv:cond-mat/0403409), while its gaps are usually too narrow, and its spin splittings have had only one test against measurement (Sakano et al., arXiv:1205.3005)."}, "notes": ["The bands, and so the gap, were made self-consistent with spin–orbit coupling, with no atom moved.", "The crystal has an inversion, which with time reversal keeps every level twofold, so no band's spins are split.", "Coordinates of k are in the reciprocal axes of the conventional cell.", "The remaining notes are on the crystal's structure and ground state.", "In a crystal of molecules, the gap in r²SCAN+rVV10 was typically 35 to 45% narrower than by G₀W₀ in our tests."], "values": {"r²SCAN_gap_without_the_coupling_eV": 3.97, "r²SCAN_gap_with_the_coupling_eV": 3.96, "valence_top_at": "near k = (0.02, −0.17, 0.35)", "conduction_bottom_at": "zone-boundary point k = (0, 0, 0.5)", "valence_spin_splitting_meV": 0, "valence_spin_splitting_coefficient_α_eV_Å": 0, "conduction_spin_splitting_meV": 0, "conduction_spin_splitting_coefficient_α_eV_Å": 0}, "structure": {"cell": {"a": 6.508, "b": 6.883, "c": 12.491, "alpha": 87.48, "beta": 89.37, "gamma": 82.44}, "sites": [["Ga", "2i", 0.0819, 0.2541, 0.3933], ["C", "2i", 0.0015, 0.8619, 0.2719], ["C", "2i", 0.0299, 0.747, 0.4593], ["C", "2i", 0.0781, 0.143, 0.6243], ["C", "2i", 0.1125, 0.6465, 0.7209], ["C", "2i", 0.1423, 0.6441, 0.0637], ["C", "2i", 0.1936, 0.7577, 0.246], ["C", "2i", 0.2206, 0.6413, 0.4325], ["C", "2i", 0.252, 0.9754, 0.0844], ["C", "2i", 0.2732, 0.7633, 0.1307], ["C", "2i", 0.3015, 0.6461, 0.3285], ["C", "2i", 0.3742, 0.1471, 0.377], ["C", "2i", 0.5005, 0.6751, 0.1218], ["H", "2i", 0.0226, 0.3008, 0.9312], ["H", "2i", 0.0495, 0.6808, 0.8001], ["H", "2i", 0.0892, 0.0516, 0.79], ["H", "2i", 0.092, 0.046, 0.0849], ["H", "2i", 0.149, 0.4873, 0.7183], ["H", "2i", 0.1623, 0.4903, 0.092], ["H", "2i", 0.1898, 0.6505, 0.9795], ["H", "2i", 0.2289, 0.0602, 0.6087], ["H", "2i", 0.2566, 0.7105, 0.7099], ["H", "2i", 0.3114, 0.5542, 0.4946], ["H", "2i", 0.3062, 0.9766, 0.0012], ["H", "2i", 0.3451, 0.0642, 0.1296], ["H", "2i", 0.3929, -0.011, 0.395], ["H", "2i", 0.4303, 0.1721, 0.2955], ["H", "2i", 0.3998, 0.2489, 0.8291], ["H", "2i", 0.4513, 0.5629, 0.3128], ["H", "2i", 0.4714, 0.212, 0.4326], ["H", "2i", 0.4481, 0.3125, 0.9614], ["H", "2i", 0.4753, 0.4803, 0.8533]], "relaxed_in": "r²SCAN+rVV10", "starting_structure": "a measured one from the Crystallography Open Database"}, "ground_state": {"method": "r²SCAN+rVV10", "program": "dft", "energy_above_hull_meV_per_atom": 102, "magnetic_order": "none"}, "notes_on_the_results": {"notes": ["Without the coupling, neither edge is a threefold level that lies clear of the other bands, so no split-off energy is given.", "The remaining notes are on the crystal's structure and ground state.", "Its volume ends 6% smaller than in the measured structure from which it began. The calculation leaves out thermal and zero-point expansion."]}, "run_times": {"this_property": ["r²SCAN single point, 2 runs (64 atoms): 8 s (18 k-points) and 17 s (80 k-points) on 16 vCPUs (AMD EPYC).", "r²SCAN single point with band energies, 2 runs (64 atoms, 18 k-points): 11 s (bands at 30 k-points) and 17 s (bands at 88 k-points) on 16 vCPUs (AMD EPYC).", "r²SCAN+SOC single point with band energies (64 atoms, 18 k-points, with a search for the band edges over many further k-points): 30 s on 16 vCPUs (AMD EPYC).", "Together these used 22 vCPU-minutes."]}}